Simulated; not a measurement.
{"material": "amorphous Hf₃₆La₃₄Zr₃₀ oxide", "family": "amorphous high-κ oxides", "design": {"base": "Zr", "second": "Hf", "second_percent": 36, "third": "La", "third_percent": 34, "fourth": null, "fourth_percent": 0, "nitrogen": 0}, "nominal_atomic_percent": {"Hf": 12.72, "La": 12.01, "O": 64.66, "Zr": 10.6}, "method": "One cell of this glass, which learned potentials quenched from the melt and DFT then relaxed. One cell's values scatter about the glass's. Springs kept the hot anions from pairing. So fast a quench leaves more disorder than a real glass has, and the composition may really crystallise or unmix. VASP then calculated the cells in r²SCAN+rVV10 at one k-point, without spin. A cell counts as relaxed if no force is over 0.15 eV/Å. A learned potential proposes how the ions follow a strain or a field, and directions in which it slides are pinned. That can leave one cell's modulus a fifth too high. The moduli are Voigt's averages, an upper bound. Neighbours are counted within 1.32 times the cation's usual distance to its three nearest anions, and their means are over the cations. The mean bond length averages each kind of bond's median. The formation energy is from the elements' crystals and molecules, whose runs had their own cutoff and k-meshes, with no correction. The electrons' responses are plain r²SCAN's. The spectrum is of independent electrons on a finer mesh, with the empty bands raised by HSE06's shift. Tauc's line is fitted where α is 30,000 to 200,000 per cm, and no gap is given where it ends well below the cells' lowest transitions. The index is at 633 nm, from ε∞ in a finite field, with that spectrum's dispersion.", "check_against_measurements": {"summary": "Against measurements on dense films and bulk glasses of oxides and oxynitrides, this method's mean error, and its root-mean-square error in a change, were: density 1% low and 5% (45 cases); Young's modulus 18% low and 21% (29 cases); index 1% high and 3% (34 cases); dielectric constant κ 3% low and 37% (76 cases); Tauc gap 13% low and 23% (31 cases, and 1 with no value). Over amorphous materials of all sorts, they were 1% high and 2% for 50 bond lengths, and 1% high and 13% for 53 coordination numbers. No formation energy or thermal conductivity was compared.", "properties": {"density": {"bar": "met", "least_change_taken_as_resolved": "12%"}, "Young's modulus": {"bar": "missed, with an error in a change of 21% (23% among films), against a bar of 11% and 64% for predicting no change", "least_change_taken_as_resolved": "26%"}, "refractive index": {"bar": "missed, with an error in a change of 4.1% among films, against a bar of 3.5% and 19% for predicting no change", "least_change_taken_as_resolved": "7%"}, "dielectric constant κ": {"bar": "missed, with an error in a change of 37% (45% among films), against a bar of 15% and 90% for predicting no change", "least_change_taken_as_resolved": "57%"}, "Tauc gap": {"bar": "missed, with an error in a change of 23%, against a bar of 9% and 39% for predicting no change", "least_change_taken_as_resolved": "26%"}, "mean bond length": {"bar": "missed, with an error in a change of 2.7% among films, against a bar of 2% and 22% for predicting no change", "least_change_taken_as_resolved": "4%"}, "mean coordination number": {"bar": "missed, with an error in a change of 13% (15% among films), against a bar of 10% and 69% for predicting no change", "least_change_taken_as_resolved": "17%"}}}, "known_limit": "In the comparison with measurements, five of nine films with much La or Zr had a calculated κ of 1.6 to 1.8 times the measured one, though two of LaLuO₃ had a third too little. So a rise in κ that comes from adding either may not be real.", "atoms_in_the_cell": {"Hf": 13, "La": 12, "O": 66, "Zr": 11}, "density_g_per_cm3": 7.007, "youngs_modulus_gpa": 95.048, "mean_coordination": 6.472, "mean_bond_length_angstrom": 2.25, "formation_energy_ev_per_atom": -3.71, "bulk_modulus_gpa": 102.399, "shear_modulus_gpa": 35.326, "failures": [], "structure_from_the_learned_potential": {"cubic_cell_side_angstrom": 11.29, "positions_angstrom": {"Hf": [[0.745, 1.704, 7.751], [0.288, 5.866, 3.427], [0.428, 9.787, 8.965], [3.345, 11.026, 5.872], [7.053, 1.935, 1.354], [11.225, 0.862, 11.04], [8.353, 5.026, 0.467], [11.021, 6.896, 0.34], [5.853, 10.689, 11.003], [8.722, 2.833, 8.456], [10.613, 4.218, 6.269], [9.156, 11.218, 3.743], [5.807, 4.868, 2.724]], "La": [[5.706, 1.202, 8.13], [2.604, 4.805, 8.431], [10.584, 2.853, 2.585], [7.693, 7.975, 9.252], [2.779, 5.336, 1.09], [3.152, 4.134, 4.952], [3.639, 1.809, 2.261], [0.643, 9.622, 3.13], [6.479, 5.069, 6.711], [4.156, 8.158, 9.123], [2.218, 7.785, 6.017], [6.067, 8.792, 5.869]], "O": [[6.583, 8.785, 2.96], [1.257, 4.212, 2.697], [4.675, 6.56, 2.008], [2.651, 0.991, 7.19], [0.008, 8.585, 7.352], [1.965, 6.129, 4.434], [3.72, 9.323, 7.05], [5.294, 0.47, 1.473], [4.021, 0.115, 10.169], [10.29, 5.304, 1.456], [4.283, 2.916, 8.991], [6.338, 3.924, 0.749], [7.956, 7.498, 4.986], [10.114, 10.627, 9.894], [2.815, 9.63, 2.17], [1.529, 2.928, 9.305], [10.208, 2.19, 6.846], [1.082, 5.55, 10.657], [5.985, 2.63, 6.093], [1.851, 6.932, 8.176], [8.317, 9.415, 7.204], [10.932, 0.65, 3.447], [4.505, 9.148, 0.295], [6.694, 1.253, 10.736], [5.493, 11.12, 5.985], [9.886, 9.949, 5.193], [6.751, 3.483, 8.682], [8.525, 3.278, 1.675], [10.362, 7.547, 3.875], [9.117, 6.999, 7.736], [0.415, 10.145, 0.702], [0.22, 2.722, 0.465], [9.31, 7.781, 0.964], [10.535, 2.007, 9.365], [9.833, 5.849, 10.277], [10.363, 4.447, 4.314], [7.558, 9.619, 11.251], [3.973, 1.187, 4.458], [2.084, 0.907, 0.661], [7.541, 5.992, 2.198], [8.118, 0.636, 5.386], [1.336, 0.334, 9.564], [3.911, 5.328, 6.662], [7.002, 5.819, 10.384], [8.002, 1.009, 8.126], [6.035, 7.305, 7.702], [4.164, 5.691, 10.041], [10.856, 8.153, 9.959], [1.858, 10.007, 5.043], [3.71, 3.21, 0.197], [1.054, 7.098, 1.87], [1.253, 3.359, 6.422], [2.135, 9.087, 9.937], [7.544, 0.789, 2.95], [8.919, 3.578, 10.359], [11.216, 11.15, 7.433], [3.895, 4.159, 2.748], [11.052, 6.28, 6.215], [5.975, 2.732, 3.032], [5.93, 9.796, 9.151], [5.754, 5.221, 4.591], [4.229, 8.461, 4.424], [9.548, 0.593, 0.919], [11.12, 4.629, 8.301], [8.698, 4.232, 6.97], [9.284, 9.641, 2.554]], "Zr": [[4.641, 8.488, 2.49], [10.991, 3.983, 10.28], [9.433, 9.881, 0.448], [9.223, 11.167, 6.936], [6.18, 1.363, 4.67], [8.317, 7.738, 2.938], [2.616, 10.219, 0.227], [5.554, 4.253, 10.205], [9.685, 7.989, 5.968], [2.991, 1.851, 10.192], [11.004, 6.698, 8.429]]}}, "structure_relaxed_by_dft": {"cubic_cell_side_angstrom": 11.274, "positions_angstrom": {"Hf": [[0.769, 1.684, 7.72], [0.268, 5.836, 3.356], [0.423, 9.749, 8.949], [3.342, 10.94, 5.836], [7.075, 1.937, 1.335], [11.178, 0.859, 10.994], [8.351, 5.028, 0.481], [11.014, 6.904, 0.322], [5.852, 10.673, 10.987], [8.733, 2.85, 8.425], [10.627, 4.186, 6.232], [9.153, 11.193, 3.78], [5.803, 4.871, 2.715]], "La": [[5.7, 1.199, 8.113], [2.598, 4.807, 8.424], [10.571, 2.818, 2.574], [7.705, 7.931, 9.273], [2.79, 5.351, 1.09], [3.184, 4.183, 4.934], [3.664, 1.813, 2.24], [0.642, 9.58, 3.151], [6.564, 5.113, 6.682], [4.151, 8.15, 9.133], [2.238, 7.678, 6.031], [6.085, 8.822, 5.968]], "O": [[6.609, 8.803, 2.897], [1.257, 4.18, 2.649], [4.671, 6.584, 2.052], [2.651, 0.943, 7.152], [11.223, 8.548, 7.361], [1.953, 6.126, 4.353], [3.702, 9.28, 7.075], [5.371, 0.44, 1.502], [4.01, 0.117, 10.179], [10.294, 5.315, 1.458], [4.277, 2.926, 8.964], [6.345, 3.919, 0.756], [7.918, 7.477, 4.998], [10.086, 10.609, 9.854], [2.817, 9.678, 2.173], [1.519, 2.92, 9.281], [10.219, 2.164, 6.817], [1.063, 5.547, 10.615], [5.959, 2.651, 6.063], [1.777, 6.916, 8.223], [8.314, 9.364, 7.227], [10.935, 0.638, 3.466], [4.499, 9.141, 0.287], [6.639, 1.284, 10.691], [5.471, 11.124, 6.034], [9.883, 9.913, 5.209], [6.771, 3.536, 8.644], [8.532, 3.297, 1.678], [10.354, 7.515, 3.883], [9.065, 6.915, 7.706], [0.4, 10.142, 0.682], [0.194, 2.703, 0.458], [9.305, 7.773, 0.976], [10.52, 1.999, 9.337], [9.799, 5.845, 10.278], [10.356, 4.427, 4.278], [7.55, 9.605, 11.216], [3.974, 1.119, 4.418], [2.084, 0.935, 0.658], [7.54, 5.977, 2.215], [8.063, 0.554, 5.421], [1.339, 0.317, 9.558], [3.741, 5.564, 6.598], [6.989, 5.83, 10.403], [8.012, 1.029, 8.123], [6.041, 7.267, 7.735], [4.165, 5.688, 10.02], [10.783, 8.147, 9.946], [1.83, 9.915, 5.057], [3.717, 3.232, 0.179], [1.07, 7.102, 1.836], [1.285, 3.369, 6.419], [2.106, 9.046, 9.954], [7.612, 0.882, 2.984], [8.899, 3.568, 10.352], [11.224, 11.118, 7.427], [3.894, 4.157, 2.72], [11.054, 6.241, 6.227], [5.965, 2.734, 3.009], [5.918, 9.805, 9.119], [5.686, 5.156, 4.601], [4.276, 8.625, 4.437], [9.494, 0.61, 0.887], [11.009, 4.567, 8.286], [8.689, 4.184, 6.869], [9.276, 9.64, 2.56]], "Zr": [[4.65, 8.537, 2.493], [10.964, 3.967, 10.274], [9.419, 9.865, 0.45], [9.219, 11.121, 6.973], [6.167, 1.358, 4.659], [8.305, 7.731, 2.945], [2.596, 10.224, 0.223], [5.559, 4.245, 10.195], [9.68, 7.95, 5.966], [2.981, 1.856, 10.181], [10.956, 6.649, 8.431]]}}, "run_times": ["melt and quench on the learned potential PET-MAD-S 1.6 (with VASP's single points, to correct its pressure), 6 runs (99 to 102 atoms): 4,950 to 7,962 s each on 4 vCPUs (AMD EPYC, Intel Xeon).", "r²SCAN+rVV10 relaxation in VASP, 6 runs (99 to 102 atoms): 416 to 1,715 s each on 16 vCPUs (AMD EPYC, Intel Xeon).", "r²SCAN response to a field in VASP, 4 runs (99 to 102 atoms): 1,873 to 4,476 s each on 16 vCPUs (AMD EPYC, Intel Xeon).", "r²SCAN response to a field in VASP (again, by damped steps, as the Born charges had missed their sum rule), 2 runs (99 to 102 atoms): 3,258 to 4,797 s each on 16 vCPUs (AMD EPYC, Intel Xeon).", "r²SCAN+rVV10 force constants in VASP, 4 runs (99 to 102 atoms): 886 to 1,109 s each on 16 vCPUs (AMD EPYC, Intel Xeon).", "r²SCAN+rVV10 elastic constants in VASP, 6 runs (99 to 102 atoms): 1,206 to 3,062 s each on 16 vCPUs (AMD EPYC, Intel Xeon).", "HSE06 levels in VASP, 4 runs (99 to 102 atoms): 332 to 457 s each on 16 vCPUs (AMD EPYC, Intel Xeon).", "r²SCAN optical spectrum in VASP, 4 runs (99 to 102 atoms): 869 to 1,798 s each on 16 vCPUs (AMD EPYC, Intel Xeon)."]}